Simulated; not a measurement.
{"formula": "SnClF3", "space_group": "R-3", "property": "relaxed structure and formation energy", "method": {"name": "r²SCAN+rVV10", "program": "dft", "known_error": "On layered crystals in our tests, it missed measured formation enthalpies by 0.08 eV per atom and volumes by 1.9% on average; but in 131 F-rich crystals, r²SCAN+rVV10, mostly without a U, made every volume smaller than the measured one, by 6% on average. Its competing phases and elements may have used any of our builds. Put on one zero, their energies agreed within 0.13 meV per atom in nine of ten, but about one magnetic run in fifty ended in another state."}, "notes": ["The values with spin–orbit coupling rest on a further run, with no atom moved. All the others leave it out.", "The hull is built from a list of measured and predicted phases of these elements, in the same method. Most of those were relaxed by a learned potential and then loosely by DFT, which in a few left the potential's cell as it was.", "The formation energy is relative to grey Sn, Cl₂ molecules and F₂ molecules.", "The gap of a halide in r²SCAN+rVV10 is typically 25 to 35% too narrow, by our tests."], "values": {"formation_energy_eV_per_atom": -2.247, "energy_above_hull_meV_per_atom": 77, "cohesive_energy_eV_per_atom": 3.73, "band_gap_eV": 2.8, "gap_is_direct": false, "least_direct_gap_eV": 2.95, "density_g_per_cm3": 3.72, "volume_Å3_per_atom": 18.85, "magnetic_order": "none", "formation_energy_with_spin_orbit_eV_per_atom": -2.242, "band_gap_with_spin_orbit_eV": 2.8, "least_direct_gap_with_spin_orbit_eV": 2.92, "dimensions_of_bonding": 2, "is_polar": false, "nearest_neighbours_Å": {"Sn–F": 2.03, "Sn–Cl": 2.28}, "neighbours": {"Sn": "6 F (3 at 2.03 and 3 at 2.17 Å) and 1 Cl at 2.28 Å", "Cl": "1 Sn at 2.28 Å", "F": "2 Sn at 2.03 and 2.17 Å (110° apart)"}, "shortest_distances_of_other_pairs_Å": {"Sn–Sn": 3.45}, "lowest_mixture_of_other_formulas": [{"formula": "SnF4", "space_group": "I4/mmm", "share_of_atoms": 0.5, "formation_energy_eV_per_atom": -2.673, "structure_is_from": "the Materials Project"}, {"formula": "SnCl2F2", "space_group": "C2/m", "share_of_atoms": 0.5, "formation_energy_eV_per_atom": -1.974, "structure_is_from": "our own calculations"}], "energy_above_that_mixture_meV_per_atom": 77}, "structure": {"cell": {"a": 5.696, "c": 20.127}, "sites": [["Sn", "6c", 0, 0, 0.1926], ["Cl", "6c", 0, 0, 0.306], ["F", "18f", 0.0144, 0.279, 0.1272]], "relaxed_in": "r²SCAN+rVV10", "before_relaxation": {"source": "a calculated one from the Alexandria database", "space_group": "R-3", "cell": {"a": 5.96, "c": 19.304}, "sites": [["Sn", "6c", 0, 0, 0.1905], ["Cl", "6c", 0, 0, 0.3093], ["F", "18f", 0.0121, 0.2759, 0.1254]]}}, "notes_on_the_results": {"notes": ["DFT reaches this structure both by itself and after a learned potential has taken the relaxation's first steps. No distortion of lower symmetry was looked for, except any that an order of spins or orbitals brings, so the crystal may be unstable against one.", "Through its 1 Cl and 6 F, Sn shares edges with 3 Sn.", "The strongest bonds, judged by their lengths, form layers, and the shortest contact between those is Cl–Cl at 3.47 Å.", "Another structure of this formula, one from our own calculations in space group P4/nmm, lies 69 meV per atom below the crystal. That structure has a formation energy of −2.316 eV per atom and 18.1 Å³ per atom, and is listed with 10 atoms in its primitive cell. On its own mesh of k-points, that structure's gap is 3.0 eV in r²SCAN+rVV10.", "No moments survive from a start with parallel spins.", "The band gap is indirect, from a point near k = (0.25, 0.38, 0.6) to Γ. The least direct gap lies at Γ. Here k is in the reciprocal axes of the conventional cell."]}, "run_times": {"relaxation_and_ground_state": ["The learned potential PET-MAD, first guess at the structure, which DFT may not use (10 atoms): 25 s on 4 vCPUs (Intel Xeon).", "r²SCAN+rVV10 single point, 3 runs (10 atoms): from 9 s (36 k-points) to 14 s (49 k-points, spin-polarised) on 4 vCPUs (Intel Xeon), summing to 34 s.", "r²SCAN+rVV10 relaxation, 3 runs (10 atoms): from 11 s (4×4×4 k-mesh, 2 steps) to 21 s (49 k-points, 11 steps) on 4 vCPUs (Intel Xeon), summing to 45 s.", "r²SCAN+rVV10 relaxation (10 atoms, 245 k-points, 2 steps): 11 s on 16 vCPUs (Intel Xeon).", "r²SCAN+rVV10 single point with band energies (10 atoms, 4×4×4 k-mesh, bands at 69 k-points): 9 s on 16 vCPUs (Intel Xeon).", "r²SCAN+rVV10 single point with band energies (10 atoms, 4×4×4 k-mesh, bands at 18 k-points): 14 s on 4 vCPUs (Intel Xeon).", "r²SCAN+rVV10+SOC single point with band energies (10 atoms, 36 k-points, bands at 10 k-points): 8 s on 16 vCPUs (Intel Xeon).", "Together these used 15 vCPU-minutes."]}}